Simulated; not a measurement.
{"formula": "LaCu13", "space_group": "Fm-3c", "property": "electric field gradients and quadrupole couplings", "method": {"name": "r²SCAN", "program": "dft", "known_error": "In our tests on 74 crystals, 83 quadrupole couplings of various elements lay typically 10% from the measured ones, and within 25% four times in five, though small ones can be far off."}, "notes": ["The gradients are for atoms at rest. Vzz is the tensor's principal value of largest size. A coupling is the size of eQVzz/h, for the isotope's tabulated quadrupole moment Q (Stone, IAEA, INDC(NDS)-0833, 2021). A site's number counts its element's sites in the structure's order."], "structure": {"cell": {"a": 11.477}, "sites": [["La", "8a", 0.25, 0.25, 0.25], ["Cu", "8b", 0, 0, 0], ["Cu", "96i", 0, 0.1162, 0.1797]], "relaxed_in": "r²SCAN", "starting_structure": "a calculated one from the Materials Project"}, "values": {"sites": {"La": {"Vzz_1e21_V_per_m2": 0.0}, "Cu1": {"Vzz_1e21_V_per_m2": 0.0}, "Cu2": {"Vzz_1e21_V_per_m2": 1.8, "asymmetry": 0.68, "Vzz_axis": "along ⟨100⟩", "isotope": "63Cu", "quadrupole_coupling_size_MHz": 9.59, "highest_NQR_line_MHz": 5.15}}}, "ground_state": {"method": "r²SCAN", "program": "dft", "energy_above_hull_meV_per_atom": 0, "magnetic_order": "none"}, "notes_on_the_results": {"notes": ["By Löwdin's projections, Cu2's d orbitals hold 9.79 electrons, and dxy + dx²−y² − (dxz + dyz)/2 − dz² is 0.00, with z along the axis of Vzz. These counts move charge from anions to cations, so they compare only between sites with like neighbours, and to about 0.03 electron. A positive imbalance makes Vzz more positive, but uneven p orbitals, which aren't counted, often outweigh it."]}, "run_times": {"this_property": ["r²SCAN single point with electric field gradients (28 atoms, 7×7×7 k-mesh): 25 s on 16 vCPUs (AMD EPYC).", "r²SCAN single point with electric field gradients (28 atoms, 5×5×5 k-mesh): 30 s on 4 vCPUs (AMD EPYC).", "r²SCAN single point (28 atoms, 6×6×6 k-mesh): 78 s on 4 vCPUs (AMD EPYC).", "Together these used 14 vCPU-minutes."]}}